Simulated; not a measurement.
{"formula": "Ba2Ag7In", "space_group": "P-4m2", "property": "relaxed structure and formation energy", "method": {"name": "r²SCAN", "program": "dft", "known_error": "On alloys and other crystals with few anions or none in our tests, it missed measured formation enthalpies by 0.05 eV per atom and volumes by 1.5% on average. Its competing phases and elements may have used any of our builds. Put on one zero, their energies agreed within 0.13 meV per atom in nine of ten, but about one magnetic run in fifty ended in another state."}, "notes": ["A learned potential took the relaxation's first steps, and DFT finished it. No distortion of lower symmetry was looked for, except any that an order of spins or orbitals brings, so the crystal may be unstable against one.", "The hull is built from a list of measured and predicted phases of these elements, in the same method. Most of those were relaxed by a learned potential and then loosely by DFT, which in a few left the potential's cell as it was.", "In our tests the cohesive energies of 22 transition metals missed by 0.4 eV per atom on average, and a compound carries its elements' errors in proportion.", "The states at the Fermi level are averaged over about 0.1 eV.", "A label such as Ag1 counts that element's sites, in the structure's order.", "The formation energy is relative to bcc Ba, fcc Ag and tetragonal In.", "Our list of phases has no other structure of this formula, so none was compared."], "values": {"formation_energy_eV_per_atom": -0.199, "energy_above_hull_meV_per_atom": 45, "cohesive_energy_eV_per_atom": 2.86, "band_gap_eV": 0.0, "states_at_fermi_level_per_eV_per_atom": 0.35, "unenhanced_sommerfeld_coefficient_mJ_per_K2_per_mol_of_atoms": 0.82, "density_g_per_cm3": 7.47, "volume_Å3_per_atom": 25.43, "magnetic_order": "none", "dimensions_of_bonding": 3, "is_polar": false, "nearest_neighbours_Å": {"Ag–Ag": 2.74, "Ag–In": 2.81, "Ba–Ag": 3.56}, "neighbours": {"Ba": "14 Ag at 3.56 to 3.80 Å and 2 In at 3.80 Å", "Ag1 and Ag2": "8 Ag (4 at 2.78 and 4 at 3.32 Å) and 4 Ba at 3.65 Å [distorted cuboctahedron]", "Ag3": "4 Ag at 2.81 Å, 4 In at 3.32 Å and 4 Ba at 3.80 Å [distorted cuboctahedron]", "Ag4": "3 Ag (1 at 2.74 and 2 at 2.81 Å), 2 In at 2.81 Å and 4 Ba at 3.62 Å", "Ag5": "5 Ag (1 at 2.74 and 4 at 2.78 Å) and 4 Ba at 3.56 Å", "In": "8 Ag (4 at 2.81 and 4 at 3.32 Å) and 4 Ba at 3.80 Å [distorted cuboctahedron]"}, "lowest_mixture_of_other_formulas": [{"formula": "BaAg5", "space_group": "P6/mmm", "share_of_atoms": 0.8, "formation_energy_eV_per_atom": -0.164, "structure_is_from": "the Materials Project"}, {"formula": "BaIn2", "space_group": "Imma", "share_of_atoms": 0.15, "formation_energy_eV_per_atom": -0.655, "structure_is_from": "the Materials Project"}, {"formula": "BaAg2", "space_group": "P6/mmm", "share_of_atoms": 0.05, "formation_energy_eV_per_atom": -0.291, "structure_is_from": "the Materials Project"}], "energy_above_that_mixture_meV_per_atom": 45}, "structure": {"cell": {"a": 4.692, "c": 11.551}, "sites": [["Ba", "2g", 0, 0.5, 0.2415], ["Ag", "1a", 0, 0, 0], ["Ag", "1b", 0.5, 0.5, 0], ["Ag", "1c", 0.5, 0.5, 0.5], ["Ag", "2g", 0, 0.5, 0.634], ["Ag", "2g", 0, 0.5, 0.8709], ["In", "1d", 0, 0, 0.5]], "relaxed_in": "r²SCAN", "before_relaxation": {"source": "a calculated one from the Alexandria database", "space_group": "P-4m2", "cell": {"a": 4.722, "c": 11.793}, "sites": [["Ba", "2g", 0, 0.5, 0.2426], ["Ag", "1a", 0, 0, 0], ["Ag", "1b", 0.5, 0.5, 0], ["Ag", "1c", 0.5, 0.5, 0.5], ["Ag", "2g", 0, 0.5, 0.6349], ["Ag", "2g", 0, 0.5, 0.8687], ["In", "1d", 0, 0, 0.5]]}}, "notes_on_the_results": {"notes": ["The BaAg₂ in the mixture lies 7 meV per atom below a measured form, which is in space group Imma (COD 2009180).", "The relaxed crystal is itself among the listed phases, one from Alexandria.", "No lower state came from starting with parallel spins."]}, "run_times": {"relaxation_and_ground_state": ["The learned potential PET-MAD, first guess at the structure, which DFT may not use (10 atoms): 14 s on 4 vCPUs (Intel Xeon).", "r²SCAN single point, 4 runs (10 atoms): from 9 s (128 k-points, light settings) to 49 s (128 k-points, spin-polarised, light settings) on 4 vCPUs, summing to 99 s.", "r²SCAN single point (10 atoms, 128 k-points, spin-polarised, light settings): 17 s on 16 vCPUs (Intel Xeon).", "r²SCAN relaxation (10 atoms, 144 k-points, 5 steps): 45 s on 4 vCPUs (Intel Xeon Platinum 8488C).", "r²SCAN single point with band energies (10 atoms, 196 k-points, bands at 101 k-points): 69 s on 4 vCPUs (Intel Xeon 6975P-C).", "Together these used 20 vCPU-minutes."]}}